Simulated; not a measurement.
{"title": "A matched pair for the selective deposition of HfO₂: HfCp(OMe)₃, with SiMe₃(NMe₂) as the inhibitor, on Cu(111) and on HfO₂", "precursor": "HfCp(OMe)₃ [(cyclopentadienyl)trimethoxohafnium]", "inhibitor": "SiMe₃(NMe₂) [(dimethylamino)trimethylsilane]", "co-reactant": "H₂O [water]", "series": ["Selective deposition: each precursor, after SiMe₃(NMe₂) [(dimethylamino)trimethylsilane], on two surfaces. The first is bare Cu(111), and the second is amorphous HfO₂ with 6.7 OH per nm²", "Selective deposition: HfCp(OMe)₃ [(cyclopentadienyl)trimethoxohafnium], after each inhibitor, on two surfaces. The first is bare Cu(111), and the second is amorphous HfO₂ with 6.7 OH per nm²"], "method": "Plane-wave PAW DFT, on periodic slabs. Learned potentials quenched any glass and proposed the poses and paths, and r²SCAN+rVV10 refined the lowest, so it gives the structures, bond lengths and charges. The other functionals' energies are single points on those structures, with hybrids only where the slab has a gap. A lower pose or path may exist, and only a few sorts of first reaction were searched. On a layer those were up to three sorts at what is left of the surface, and one attack on the inhibitor.", "known_errors": "Such calculations failed our test of whether they predict a measured selectivity. A kinetic rule, which we fixed beforehand, turned their energies into a call of growth on one surface, on the other, or with no selectivity. It was right for 22 of 50 published cases (44%), where always saying “no selectivity” is right for 25. Of the 25 selective cases it got 6 and had 3 backwards, and it called 9 of the other 25 selective. Where all the functionals agreed it was right for 19 of 38. On 24 further cases it got 11, as does that same guess. This tests the slabs, the energies and that rule together, and says nothing of any one energy's accuracy. The simpler comparisons of rates that are given here weren't tested themselves, and neither they nor the methods' agreement should be read as a forecast of whether or where a film grows. Each surface is one small, ideal patch, which is taken to stay as it is. A rate is that of the most reactive site that was found, however scarce, so a face with few such sites can seem as reactive as one with many. Steps, grain boundaries, dirt, later reactions, the precursor's decomposition in the gas and the growth of nuclei are left out, so a ratio of first steps' rates isn't a film's selectivity. This method's transition states missed our check against measurements: r²SCAN+rVV10 put 18 of 19, mostly of small molecules on silicon and metals, lower against the gas than experiments do, and was off by 0.38 eV on average (76% of their mean size, or 3.7 decades in a rate at 250 °C), and rev-vdW-DF2 by 0.30 eV (59%). A second check judged r²SCAN+rVV10's mean errors by pass marks that we fixed beforehand. Its measurements are mostly of small molecules, and its desorptions mostly of weakly bound ones, near 200 K. The 55 free-energy barriers to desorption from metals were 22% off, mostly too high, which passes, but is no better than guessing one value for all (rev-vdW-DF2 was 30% off, mostly too low, and misses). Without Au and Ag r²SCAN+rVV10's error is 32%, which would miss. The 31 on bare oxides and graphite were 18% off, which passes (rev-vdW-DF2 was 29% off, and misses). The 20 prefactors of desorption were 1.5 decades off, mostly too high, which only just passes, but is no better than guessing one value for all. The 16 free-energy barriers to a first reaction on metals were 26% off, mostly too low, which misses (rev-vdW-DF2 was 26% off, mostly too low, and misses). The 14 free-energy barriers to a layer's decomposition on metals were 51% off, mostly too high, which misses, and is no better than guessing one value for all (rev-vdW-DF2 was 50% off, and misses). The worst was four times too high, in a perfect layer that left its fragments no free site, and 3 more layers gave no value. The 10 chances that a precursor reacts at a collision were 4.2 decades off, too high in 8, which misses, and is no better than guessing one value for all (rev-vdW-DF2 was 4.0 decades off, too high in 8, and misses). About half of those references are our estimates from the dose that saturates a face, whereas the calculation is for its best site. The 12 chances that H₂ or CH₄ reacts at a collision with a metal were 1.6 decades off, too high in 12, which passes (rev-vdW-DF2 was 1.0 decades off, too high in 10, and passes). The 43 full layers' densities were 27% off, which misses. On metals the outcome was right for 42 of 43 molecules that react on heating, and 18 of 27 that leave whole, which misses. Another 5 of its slowest cases hadn't ended. No rate was checked for a precursor of Mo, Ru or Hf, on a native oxide, or for any precursor on a layer.", "definitions": "Energies are electronic ones, in eV, with no zero-point term. A binding energy, a top and a reaction energy count from the surface and the molecule apart, and are negative where they lie lower. A reaction's top is its highest saddle, or what stands in for one, and its products may lie higher still. Its barrier is that top above the whole molecule's bound state, as it's given. No barrier was searched between that state and the gas or a path's start, so the desorption barrier is taken as the binding's size. A reaction's values are those of the site where its path was followed, and its product may lie lower at another. A table of the fastest reaction's rates takes each method's own fastest at each temperature. But on a layer each reaction's way in from the gas was followed too, and gives the top where it's the harder step. A layer's loss counts from the intact layer, with any co-reactant apart. It's that of one of the better-held molecules, so a weaker one may go sooner, and the last ones later. A method that has no value for it is given r²SCAN+rVV10's in the fates. Those and the uptakes are a freshly dosed layer's, before any co-reactant. A star marks what is bound to the surface, and ·H a molecule or ligand that has taken up a hydrogen.", "rates": {"about": "Rates are by transition-state theory, from each named method's energies on r²SCAN+rVV10's structures, with a value for each temperature. The spread is the range of the methods' logarithms. rev-vdW-DF2 and optB88-vdW are close kin, so their agreement shows little. Gases are ideal, with their translation, rigid rotation, symmetry number and spin. Calculated vibrations are r²SCAN+rVV10's harmonic ones, of the whole molecule and of the surface's light atoms that it engages. A small imaginary one counts as real, and any under 50 cm⁻¹ is raised to that. Estimated vibrations come from a rule of ours, which turns a gas's rigid motions into soft vibrations and is fitted to calculated ones, so their prefactors are only typical ones. On 919 calculated states, most of them outside that fit, it misses the free energy's thermal part by 12% on average (about 13-fold in a rate at 280 °C), and by far more with bulky ligands, so it's shifted to match a like calculated state where there is one. For a bulky precursor that is bonded or reacting on an insulator's layer, that shift instead comes from fits of ours to how tightly its structure is held, made on about 4,000 calculated states. With each face left out in turn, they miss those states' thermal part by 5% on average (about threefold in a rate at 250 °C). They're less sure in the most crowded states, and at a top that is no saddle. Every site is taken to cover 0.2 nm², to match the calculated one, to ignore its neighbours and to trap each molecule that strikes it while it's empty. Desorption follows from that by detailed balance. “At once” marks a constant over kT/h, about 10¹³ s⁻¹, where this theory fails and no spread is given. A reaction's rate is how fast an unreacted site is converted for good, if that were its only reaction. A product can fall back until its by-product leaves, or until a further step uses it up, which is assumed to take a second. Only the time that a site spends unreacted is counted, so a rate can exceed that step's. A layer's group that leaves as a molecule counts as lost only once it's in the gas. An H atom that splits off an arriving molecule on a metal is assumed not to return. The rate includes the wait for a molecule, so it can't exceed the collisions, and methods that all reach that limit may still differ on the barrier. Tunnelling, other conformers and a weakly bound molecule's free gliding are left out, so the spread isn't the whole error. These are single steps on an ideal face, and not rates of growth.", "celsius": [150, 250, 350], "pressures_Pa": {"precursor": 10, "inhibitor": 100, "co-reactant": 100}}, "surfaces": {"Cu(111)": {"is": "bare Cu(111)", "work_function_eV": {"r²SCAN+rVV10": 4.93}}, "HfO₂": {"is": "amorphous HfO₂ with 6.7 OH per nm²", "note": "This is one patch of 1.2 nm² of one glass, whose sites differ from each other and from other patches'.", "slab's_band_edges_from_the_vacuum_eV": {"r²SCAN+rVV10": {"highest_filled": -5.69, "lowest_empty": -1.4}, "HSE06-D3(BJ)": {"highest_filled": -6.39, "lowest_empty": -1.07}}}}, "precursor_on_the_clean_surfaces": {"Cu(111)": {"cell": "0.88 nm², 64 atoms before the gas, 4×4 k-points and 540 eV", "whole_molecule": {"held_by": "2 bonds between its Hf and the face's Cu and 2 bonds between its O and the face's Cu", "shortest_distances_Å": {"its Hf to the face's Cu": 2.89, "its O to the face's Cu": 2.01}, "its_most_stretched_bond": "Hf–O, by 8%", "bader_charge_of_the_bound_molecule_e": -0.11, "binding_energy_eV": {"r²SCAN+rVV10": -1.34, "rev-vdW-DF2": -0.82, "optB88-vdW": -1.05, "spread": "0.52 eV (39%)"}, "vibrations": "calculated", "desorption": {"log10_prefactor_per_second_at_250_C": 20.2, "log10_rate_constant_per_second": {"r²SCAN+rVV10": [5.1, 8.0, 10.0], "rev-vdW-DF2": [11.3, 13.0, "at once"], "optB88-vdW": [8.6, 10.8, 12.3], "spread": [6.2, 5.0, null]}}}, "fastest_reaction_by_r²SCAN+rVV10_at_250_C": {"equation": "HfCp(OMe)₃ → Hf(OMe)₃* + C₅H₅*", "doubts": ["Some of these results are doubtful; see the notes after them."], "sort": "scission of its Hf–C₅H₅ bond", "lengths_at_its_top_Å": {"Hf–C, parting": 3.68}, "bader_charge_of_the_gas's_atoms_at_its_end_e": 0.06, "barrier_eV": {"r²SCAN+rVV10": 0.76, "rev-vdW-DF2": 0.79, "optB88-vdW": 0.84, "spread": "0.08 eV (11%)"}, "top_eV": {"r²SCAN+rVV10": -0.57, "rev-vdW-DF2": -0.03, "optB88-vdW": -0.21, "spread": "0.54 eV (95%)"}, "reaction_energy_eV": {"r²SCAN+rVV10": -1.65, "rev-vdW-DF2": -1.14, "optB88-vdW": -1.29, "spread": "0.51 eV (31%)"}, "vibrations": "calculated", "log10_prefactor_per_second_at_250_C": 12.6, "notes_on_the_results": {"doubts": ["On its path the molecule comes near its periodic image, so the values include that contact."]}}, "log10_rate_of_the_fastest_reaction_per_site_per_second": {"r²SCAN+rVV10": [3.0, 1.6, -0.4], "rev-vdW-DF2": [-3.5, -3.6, -4.5], "optB88-vdW": [-1.3, -1.9, -3.3], "spread": [6.5, 5.2, 4.1]}, "other_reactions": [{"equation": "HfCp(OMe)₃ → Hf(C₅H₅)(OMe)₂* + OMe*", "doubts": ["Some of these results are doubtful; see the notes after them."], "r²SCAN+rVV10": {"top_eV": -0.75, "reaction_energy_eV": -1.08}, "notes_on_the_results": {"doubts": ["At 250 °C its product mostly falls back.", "On its path the molecule comes near its periodic image, so the values include that contact.", "Its reaction energy is that of a lower form of the product, to which no way was calculated."]}}, {"equation": "HfCp(OMe)₃ → C₈H₁₃HfO₃* + H*, by C–H scission", "doubts": ["Some of these results are doubtful; see the notes after them."], "r²SCAN+rVV10": {"reaction_energy_eV": -1.22}, "notes_on_the_results": {"doubts": ["On its path the molecule comes near its periodic image, so the values include that contact.", "Its reaction energy is that of a lower form of the product, to which no way was calculated."]}}]}, "HfO₂": {"cell": "1.19 nm², 105 atoms before the gas, 1×1 k-points and 540 eV", "whole_molecule": {"held_by": "2 bonds between its O and the face's Hf, 2 bonds between its Hf and the face's O and 2 hydrogen bonds between its O and the face's H", "shortest_distances_Å": {"its O to the face's Hf": 2.15, "its Hf to the face's O": 2.15, "its O to the face's H": 1.72}, "its_most_stretched_bond": "Hf–O, by 13%", "bader_charge_of_the_bound_molecule_e": 0.02, "binding_energy_eV": {"r²SCAN+rVV10": -2.9, "rev-vdW-DF2": -2.28, "optB88-vdW": -2.66, "HSE06-D3(BJ)": -2.79, "ωB97M-V": -3.03, "spread": "0.75 eV (26%)"}, "vibrations": "calculated", "desorption": {"log10_prefactor_per_second_at_250_C": 24.8, "log10_rate_constant_per_second": {"r²SCAN+rVV10": [-8.3, -2.0, 2.3], "rev-vdW-DF2": [-0.9, 4.0, 7.3], "optB88-vdW": [-5.4, 0.3, 4.3], "HSE06-D3(BJ)": [-6.9, -0.8, 3.3], "ωB97M-V": [-9.8, -3.2, 1.3], "spread": [8.9, 7.2, 6.0]}}}, "fastest_reaction_by_r²SCAN+rVV10_at_250_C": {"equation": "O–H* + HfCp(OMe)₃ → O–Hf(C₅H₅)(OMe)₂* + MeOH", "sort": "exchange of its OMe with the face's O–H", "lengths_at_its_top_Å": {"O–H, parting": 1.33, "H–O, forming": 1.14, "Hf–O, forming": 2.13}, "barrier_eV": {"r²SCAN+rVV10": 0.91, "rev-vdW-DF2": 0.78, "optB88-vdW": 0.8, "HSE06-D3(BJ)": 0.85, "ωB97M-V": 0.97, "spread": "0.19 eV (21%)"}, "top_eV": {"r²SCAN+rVV10": -2.0, "rev-vdW-DF2": -1.5, "optB88-vdW": -1.86, "HSE06-D3(BJ)": -1.93, "ωB97M-V": -2.05, "spread": "0.55 eV (27%)"}, "reaction_energy_with_the_by_product_in_the_gas_eV": {"r²SCAN+rVV10": -1.42, "rev-vdW-DF2": -1.11, "optB88-vdW": -1.35, "HSE06-D3(BJ)": -1.52, "ωB97M-V": -1.5, "spread": "0.41 eV (29%)"}, "the_same_with_the_product_settled_to_a_lower_form_which_the_rates_do_not_use_eV": {"r²SCAN+rVV10": -1.6, "rev-vdW-DF2": -1.27, "optB88-vdW": -1.51, "HSE06-D3(BJ)": -1.71, "ωB97M-V": -1.67, "spread": "0.44 eV (27%)"}, "vibrations": "calculated", "log10_prefactor_per_second_at_250_C": 13.7, "notes_on_the_results": {"doubts": ["A neighbouring proton served, and at the path's end its group hasn't got the reacting group's own in return."]}}, "log10_rate_of_the_fastest_reaction_per_site_per_second": {"r²SCAN+rVV10": [1.8, 4.0, 4.1], "rev-vdW-DF2": [4.1, 4.1, 4.0], "optB88-vdW": [3.6, 4.1, 4.1], "HSE06-D3(BJ)": [3.8, 4.1, 4.1], "ωB97M-V": [1.3, 3.9, 4.1], "spread": [2.8, 0.2, 0.1]}, "other_reactions": [{"equation": "O–H* + HfCp(OMe)₃ → O–Hf(OMe)₃* + CpH", "r²SCAN+rVV10": {"top_eV": -1.66, "reaction_energy_with_the_by_product_in_the_gas_eV": -1.61, "the_same_with_the_product_settled_to_a_lower_form_which_the_rates_do_not_use_eV": -1.75}}, {"equation": "HfCp(OMe)₃ → Hf(C₅H₅)(OMe)₂* + OMe*", "r²SCAN+rVV10": {"reaction_energy_eV": -2.4}, "notes_on_the_results": {"doubts": ["At 250 °C its product mostly falls back.", "A path with a saddle 0.42 eV lower was passed over, for its poorer product or its other stages."]}}]}}, "inhibitor_on_the_clean_surfaces": {"Cu(111)": {"cell": "0.88 nm², 64 atoms before the gas, 4×4 k-points and 510 eV", "whole_molecule": {"held_by": "no bond or hydrogen bond, going by distances", "shortest_distances_Å": {"its N to the face's Cu": 2.36}, "its_most_stretched_bond": "Si–N, by 4%", "bader_charge_of_the_bound_molecule_e": 0.0, "binding_energy_eV": {"r²SCAN+rVV10": -0.93, "rev-vdW-DF2": -0.66, "optB88-vdW": -0.81, "spread": "0.27 eV (29%)"}, "vibrations": "calculated", "desorption": {"log10_prefactor_per_second_at_250_C": 18.0, "log10_rate_constant_per_second": {"r²SCAN+rVV10": [7.8, 9.7, 11.0], "rev-vdW-DF2": [11.0, 12.4, "at once"], "optB88-vdW": [9.2, 10.9, 12.0], "spread": [3.2, 2.7, null]}}}, "fastest_reaction_by_r²SCAN+rVV10_at_250_C": {"equation": "SiMe₃(NMe₂) → C₅H₁₄NSi* + H*, by C–H scission", "doubts": ["Some of these results are doubtful; see the notes after them."], "sort": "scission of one of its C–H bonds", "lengths_at_its_top_Å": {"C–H, parting": 2.1}, "bader_charge_of_the_gas's_atoms_at_its_end_e": -0.26, "barrier_eV": {"r²SCAN+rVV10": 0.96, "rev-vdW-DF2": 0.87, "optB88-vdW": 0.94, "spread": "0.09 eV (9%)"}, "top_eV": {"r²SCAN+rVV10": 0.03, "rev-vdW-DF2": 0.21, "optB88-vdW": 0.13, "spread": "0.18 eV"}, "reaction_energy_eV": {"r²SCAN+rVV10": -0.37, "rev-vdW-DF2": -0.09, "optB88-vdW": -0.17, "spread": "0.28 eV (76%)"}, "vibrations": "calculated", "log10_prefactor_per_second_at_250_C": 13.2, "notes_on_the_results": {"doubts": ["By r²SCAN+rVV10 at 250 °C its H could return within a second, so its rate holds only if that H is carried off."]}}, "log10_rate_of_the_fastest_reaction_per_site_per_second": {"r²SCAN+rVV10": [0.8, 0.7, 0.7], "rev-vdW-DF2": [-1.3, -1.0, -0.8], "optB88-vdW": [-0.3, -0.2, -0.1], "spread": [2.1, 1.7, 1.5]}, "other_reactions": [{"equation": "SiMe₃(NMe₂) → SiMe₃* + NMe₂*", "r²SCAN+rVV10": {"top_eV": 0.87, "reaction_energy_eV": -0.45}}]}, "HfO₂": {"cell": "1.19 nm², 105 atoms before the gas, 1×1 k-points and 540 eV", "whole_molecule": {"held_by": "1 bond between its N and the face's Hf", "shortest_distances_Å": {"its N to the face's Hf": 2.73}, "its_most_stretched_bond": "Si–N, by 4%", "bader_charge_of_the_bound_molecule_e": 0.02, "binding_energy_eV": {"r²SCAN+rVV10": -1.17, "rev-vdW-DF2": -0.89, "optB88-vdW": -1.18, "HSE06-D3(BJ)": -1.27, "ωB97M-V": -1.31, "spread": "0.42 eV (36%)"}, "vibrations": "calculated", "desorption": {"log10_prefactor_per_second_at_250_C": 19.3, "log10_rate_constant_per_second": {"r²SCAN+rVV10": [6.9, 9.3, 10.9], "rev-vdW-DF2": [10.4, 12.1, "at once"], "optB88-vdW": [6.9, 9.3, 10.9], "HSE06-D3(BJ)": [5.8, 8.4, 10.1], "ωB97M-V": [5.3, 8.0, 9.8], "spread": [5.1, 4.1, null]}}}, "fastest_reaction_by_r²SCAN+rVV10_at_250_C": {"equation": "O–H* + SiMe₃(NMe₂) → O–SiMe₃* + HNMe₂", "sort": "exchange of its NMe₂ with the face's O–H", "lengths_at_its_top_Å": {"O–H, parting": 1.67, "H–N, forming": 1.04, "Si–O, forming": 1.85}, "barrier_eV": {"r²SCAN+rVV10": 0.76, "rev-vdW-DF2": 0.59, "optB88-vdW": 0.73, "HSE06-D3(BJ)": 0.84, "ωB97M-V": 0.98, "spread": "0.39 eV (51%)"}, "top_eV": {"r²SCAN+rVV10": -0.41, "rev-vdW-DF2": -0.29, "optB88-vdW": -0.45, "HSE06-D3(BJ)": -0.43, "ωB97M-V": -0.33, "spread": "0.16 eV (39%)"}, "reaction_energy_with_the_by_product_in_the_gas_eV": {"r²SCAN+rVV10": -0.96, "rev-vdW-DF2": -0.85, "optB88-vdW": -0.94, "HSE06-D3(BJ)": -1.02, "ωB97M-V": -0.95, "spread": "0.17 eV (18%)"}, "desorption_barrier_of_the_by_product_eV": {"r²SCAN+rVV10": 0.95, "rev-vdW-DF2": 0.84, "optB88-vdW": 1.01, "HSE06-D3(BJ)": 0.97, "ωB97M-V": 0.93, "spread": "0.17 eV (18%)"}, "vibrations": "calculated", "log10_prefactor_per_second_at_250_C": 11.8}, "log10_rate_of_the_fastest_reaction_per_site_per_second": {"r²SCAN+rVV10": [1.0, 0.4, -0.1], "rev-vdW-DF2": [-0.4, -0.8, -1.0], "optB88-vdW": [1.5, 0.7, 0.2], "HSE06-D3(BJ)": [1.0, 0.5, 0.0], "ωB97M-V": [-0.3, -0.4, -0.8], "spread": [1.9, 1.5, 1.2]}, "other_reactions": [{"equation": "SiMe₃(NMe₂) → SiMe₃* + NMe₂*, with further changes of bonds", "doubts": ["Some of these results are doubtful; see the notes after them."], "r²SCAN+rVV10": {"top_eV": 0.26, "reaction_energy_eV": -1.41}, "notes_on_the_results": {"doubts": ["Bonds other than its own changed too, and the energies include that.", "Its reaction energy is that of a lower form of the product, to which no way was calculated."]}}]}}, "inhibitor_layers": {"Cu(111)": {"form": "a layer of SiC₅H₁₄N from SiMe₃(NMe₂), held by C–Cu bonds (SiMe₃(NMe₂) → SiC₅H₁₄N* + ½ H₂)", "height_Å": 6.2, "bonds_to_the_face": {"C–Cu": {"for_each_molecule": 1.5, "mean_Å": 2.17}, "N–Cu": {"for_each_molecule": 0.2, "mean_Å": 2.19}}, "share_of_the_face_hidden_from_above": 0.98, "widest_opening_from_above_Å": 0.5, "widest_opening_with_one_missing_Å": 5.2, "energy_of_adding_the_first_eV": {"r²SCAN+rVV10": -0.1, "rev-vdW-DF2": 0.21, "optB88-vdW": 0.15, "spread": "0.31 eV (310%)"}, "notes_on_the_results": {"doubts": ["By r²SCAN+rVV10 this form wouldn't be taken up in 100 s at 100 Pa and then stay for a second, between 100 and 300 °C, so the layer may not form.", "At 200 °C, with the inhibitor at 100 Pa and what it gives off at 0.1 Pa, this layer's free energy is about 2.2 eV a cell above that of the clean face, by r²SCAN+rVV10 and a lone molecule's thermal terms. So it would fill only with more of the inhibitor, or less of that gas."]}}, "HfO₂": {"height_Å": 3.5, "bonds_to_the_face": {"Si–O": {"for_each_molecule": 1.0, "mean_Å": 1.66}}, "share_of_the_face_hidden_from_above": 0.76, "widest_opening_from_above_Å": 3.5, "widest_opening_with_one_missing_Å": 5.1, "face's_protons_left_in_the_cell": {"O–H": 5}, "energy_of_adding_the_first_eV": {"r²SCAN+rVV10": -1.02, "rev-vdW-DF2": -0.89, "optB88-vdW": -1.01, "HSE06-D3(BJ)": -1.08, "ωB97M-V": -1.03, "spread": "0.19 eV (19%)"}, "loss_by_heat": {"equation": "C₃H₉OSi* + H* → C₃H₁₀OSi", "top_eV": {"r²SCAN+rVV10": 0.8, "rev-vdW-DF2": 0.73, "optB88-vdW": 0.74, "HSE06-D3(BJ)": 0.8, "ωB97M-V": 0.88, "spread": "0.15 eV (19%)"}, "note": "In r²SCAN+rVV10 its top is crossed far faster than this, and the rate is set by the escape of what leaves.", "reaction_energy_with_the_by_product_adsorbed_eV": {"r²SCAN+rVV10": 0.79, "rev-vdW-DF2": 0.72, "optB88-vdW": 0.72, "HSE06-D3(BJ)": 0.78, "ωB97M-V": 0.82, "spread": "0.10 eV (13%)"}, "reaction_energy_with_the_by_product_in_the_gas_eV": {"r²SCAN+rVV10": 2.28, "rev-vdW-DF2": 2.02, "optB88-vdW": 2.25, "HSE06-D3(BJ)": 2.31, "ωB97M-V": 2.36, "spread": "0.34 eV (15%)"}, "vibrations": "calculated", "log10_rate_per_molecule_per_second": {"r²SCAN+rVV10": [-7.8, -2.8, 0.5], "rev-vdW-DF2": [-4.7, -0.3, 2.6], "optB88-vdW": [-7.4, 0.8], "HSE06-D3(BJ)": [-8.2, -3.1, 0.3], "ωB97M-V": [-8.7, -3.6, -0.1]}}, "loss_by_H₂O": {"equation": "C₃H₉OSi* + H₂O → C₃H₁₀OSi + OH*", "top_eV": {"r²SCAN+rVV10": 0.07, "rev-vdW-DF2": 0.14, "optB88-vdW": 0.12, "HSE06-D3(BJ)": 0.21, "ωB97M-V": 0.15, "spread": "0.14 eV"}, "reaction_energy_with_the_by_product_in_the_gas_eV": {"r²SCAN+rVV10": 0.47, "rev-vdW-DF2": 0.45, "optB88-vdW": 0.6, "HSE06-D3(BJ)": 0.62, "ωB97M-V": 0.55, "spread": "0.17 eV (36%)"}, "vibrations": "calculated", "log10_rate_per_molecule_per_second": {"r²SCAN+rVV10": [0.6, 1.0, 1.1], "rev-vdW-DF2": [0.1, 0.3, 0.5], "optB88-vdW": [0.1, 0.5, 0.7], "HSE06-D3(BJ)": [-0.7, -0.3, 0.0], "ωB97M-V": [-0.4, 0.3, 0.5], "spread": [1.3, 1.3, 1.1]}}}}, "precursor_on_a_full_layer": {"Cu(111)": "It wasn't calculated, since this layer isn't shown to stay at any of these temperatures, by any of the methods.", "HfO₂": {"note": "These take the layer as given, though r²SCAN+rVV10 doesn't show it to stay at 350 °C.", "cell": "1.19 nm², with 141 atoms in the slab and its layer, 1×1 k-points and a cutoff of 540 eV", "not_searched": ["The clean face's reaction HfCp(OMe)₃ → Hf(C₅H₅)(OMe)₂* + OMe* wasn't searched here."], "whole_molecule": {"held_by": "hydrogen bonding of its O to the face's H", "shortest_distances_Å": {"its O to the face's H": 2.15}, "height_of_its_Hf_above_the_undisturbed_layer's_highest_heavy_atom_Å": -0.2, "bader_charge_of_the_bound_molecule_e": -0.01, "binding_energy_eV": {"r²SCAN+rVV10": -0.9, "rev-vdW-DF2": -0.73, "optB88-vdW": -1.16, "HSE06-D3(BJ)": -0.99, "ωB97M-V": -1.02, "spread": "0.43 eV (48%)"}, "vibrations": "estimated", "desorption": {"log10_prefactor_per_second_at_250_C": 18.3, "log10_rate_constant_per_second": {"r²SCAN+rVV10": [8.9, 10.8, 12.0], "rev-vdW-DF2": [10.9, 12.4, "at once"], "optB88-vdW": [5.9, 8.3, 9.9], "HSE06-D3(BJ)": [7.9, 9.9, 11.2], "ωB97M-V": [7.5, 9.6, 11.0], "spread": [5.0, 4.1, null]}}}, "fastest_reaction_by_r²SCAN+rVV10_at_250_C": {"equation": "O–H* + HfCp(OMe)₃ → O–Hf(C₅H₅)(OMe)₂* + MeOH", "sort": "exchange of its OMe with the face's O–H", "lengths_at_its_top_Å": {"O–H, parting": 1.31, "H–O, forming": 1.1, "Hf–O, forming": 2.62}, "barrier_eV": {"r²SCAN+rVV10": 1.02, "rev-vdW-DF2": 1.22, "optB88-vdW": 1.16, "HSE06-D3(BJ)": 1.12, "ωB97M-V": 0.99, "spread": "0.23 eV (23%)"}, "top_eV": {"r²SCAN+rVV10": 0.12, "rev-vdW-DF2": 0.49, "optB88-vdW": 0.01, "HSE06-D3(BJ)": 0.13, "ωB97M-V": -0.03, "spread": "0.52 eV (433%)"}, "reaction_energy_with_the_by_product_in_the_gas_eV": {"r²SCAN+rVV10": 0.0, "rev-vdW-DF2": 0.29, "optB88-vdW": -0.06, "HSE06-D3(BJ)": -0.14, "ωB97M-V": -0.22, "spread": "0.51 eV"}, "vibrations": "calculated and estimated", "log10_prefactor_per_second_at_250_C": 7.2}, "log10_rate_of_the_fastest_reaction_per_site_per_second": {"r²SCAN+rVV10": [-9.4, -9.0, -8.7], "rev-vdW-DF2": [-13.7, -12.5, -11.7], "optB88-vdW": [-8.0, -7.9, -7.8], "HSE06-D3(BJ)": [-9.5, -9.1, -8.8], "ωB97M-V": [-7.6, -7.5, -7.5], "spread": [6.1, 5.0, 4.2]}, "other_reactions": [{"equation": "O–H* + HfCp(OMe)₃ → O–Hf(OMe)₃* + CpH", "r²SCAN+rVV10": {"top_eV": 1.1, "reaction_energy_with_the_by_product_in_the_gas_eV": -0.59}}]}}, "precursor_on_a_layer_with_one_molecule_missing": {"Cu(111)": "It wasn't calculated, since this layer isn't shown to stay at any of these temperatures, by any of the methods.", "HfO₂": {"note": "These take the layer as given, though r²SCAN+rVV10 doesn't show it to stay at 350 °C.", "cell": "1.19 nm², with 129 atoms in the slab and its layer, 1×1 k-points and a cutoff of 540 eV", "not_searched": ["The clean face's reaction HfCp(OMe)₃ → Hf(C₅H₅)(OMe)₂* + OMe* wasn't searched here."], "whole_molecule": {"held_by": "bonding of its O to the face's Hf, bonding of its Hf to the face's O and hydrogen bonding of its O to the face's H", "shortest_distances_Å": {"its O to the face's H": 1.58, "its Hf to the face's O": 2.4, "its O to the face's Hf": 2.35}, "height_of_its_Hf_above_the_undisturbed_layer's_highest_heavy_atom_Å": -2.6, "bader_charge_of_the_bound_molecule_e": 0.04, "binding_energy_eV": {"r²SCAN+rVV10": -1.62, "rev-vdW-DF2": -1.2, "optB88-vdW": -1.65, "HSE06-D3(BJ)": -1.68, "ωB97M-V": -1.77, "spread": "0.57 eV (35%)"}, "vibrations": "estimated", "desorption": {"log10_prefactor_per_second_at_250_C": 23.0, "log10_rate_constant_per_second": {"r²SCAN+rVV10": [5.1, 8.5, 10.8], "rev-vdW-DF2": [10.1, 12.6, "at once"], "optB88-vdW": [4.7, 8.2, 10.6], "HSE06-D3(BJ)": [4.4, 7.9, 10.3], "ωB97M-V": [3.3, 7.1, 9.6], "spread": [6.8, 5.5, null]}}}, "fastest_reaction_by_r²SCAN+rVV10_at_250_C": {"equation": "O–H* + HfCp(OMe)₃ → O–Hf(C₅H₅)(OMe)₂* + MeOH", "doubts": ["Some of these results are doubtful; see the notes after them."], "sort": "exchange of its OMe with the face's O–H", "lengths_at_its_top_Å": {"O–H, parting": 1.27, "H–O, forming": 1.15, "Hf–O, forming": 2.04}, "barrier_eV": {"r²SCAN+rVV10": 0.86, "rev-vdW-DF2": 0.82, "optB88-vdW": 0.86, "HSE06-D3(BJ)": 0.84, "ωB97M-V": 1.0, "spread": "0.18 eV (21%)"}, "top_eV": {"r²SCAN+rVV10": -0.77, "rev-vdW-DF2": -0.38, "optB88-vdW": -0.79, "HSE06-D3(BJ)": -0.84, "ωB97M-V": -0.77, "spread": "0.46 eV (60%)"}, "reaction_energy_with_the_by_product_in_the_gas_eV": {"r²SCAN+rVV10": -0.26, "rev-vdW-DF2": 0.04, "optB88-vdW": -0.3, "HSE06-D3(BJ)": -0.44, "ωB97M-V": -0.31, "spread": "0.48 eV (185%)"}, "vibrations": "calculated and estimated", "log10_prefactor_per_second_at_250_C": 12.8, "notes_on_the_results": {"doubts": ["In DFT its products didn't keep the equation's bonds while they lay together on the surface, so only their energy apart is given.", "Other bonds changed too, or an inhibitor was pushed up, and the energies include that."]}}, "log10_rate_of_the_fastest_reaction_per_site_per_second": {"r²SCAN+rVV10": [1.4, 0.6, -0.3], "rev-vdW-DF2": [-2.3, -2.8, -3.3], "optB88-vdW": [2.1, 0.9, 0.0], "HSE06-D3(BJ)": [3.0, 1.6, 0.4], "ωB97M-V": [1.1, 0.9, -0.2], "spread": [5.3, 4.4, 3.7]}, "other_reactions": [{"equation": "O–H* + HfCp(OMe)₃ → O–Hf(OMe)₃* + CpH", "doubts": ["Some of these results are doubtful; see the notes after them."], "r²SCAN+rVV10": {"top_eV": -0.67, "reaction_energy_with_the_by_product_in_the_gas_eV": -1.81}, "notes_on_the_results": {"doubts": ["Other bonds changed too, or an inhibitor was pushed up, and the energies include that."]}}]}}, "comparison": {"about": "These are calculated steps on ideal slabs, and no forecast of whether or where a film grows, even where the methods agree. A rule that we built on such steps called 22 of 50 published cases of selective deposition rightly (44%), where always saying “no selectivity” gets 25. What follows comes from the same states as the rates above. The precursor's uptake is how often an empty site gains it for at least a second. Where the bound molecule stays that long, every collision is assumed to count, less any that a calculated saddle before that state turns back. Otherwise it's the collisions times the chance of its likeliest reaction that leaves its central atom there. It has a range where a product can fall back or carry that atom off, or where the whole molecule, if it ignored its neighbours, would fill most sites but leaves within a second, as the further step that uses that state up takes a second or no time. Where r²SCAN+rVV10 has a by-product leave within that second, its calculated exit is the further step, and gives no range. By our own criterion the inhibitor stays where a lone molecule takes the layer's form within 100 s at 100 Pa, and then can't return to the gas within a second. A form that loses an H to a metal, or an acidic one to a bare metallic nitride's N or a metal's adsorbed O (whose hop to the metal is assumed), stays instead unless it's over 0.2 eV uphill in free energy, with that H adsorbed or gone as H₂ at 0.1 Pa, and always where we lack the H's energy. The layer is then taken to be complete, unless heat removes one of its molecules, or takes one over the top of a scission on a metal (other than a β hydrogen's), within a second, which may only thin it, and the precursor then has no rate. Nor has it where a form that wouldn't last crosses such a top, or loses one of two fragments other than H, sooner than it returns to the gas. Otherwise, where no form stays the surface is taken to be clean, though a few molecules may still break there, and where only another form does, whose layer wasn't calculated, the precursor has no rate. A layer is full by our own cut-off on what a further molecule gains, and a missing molecule's site is as it was before the inhibitor came. Further bonds, cross-links and reactions of a molecule's leftover ligands are left out, and only a few sorts of loss were searched. A form that has given off a by-product is assumed not to return, though on a hydroxylated oxide it might, by taking a neighbouring OH's proton.", "the_inhibitor's_fate": {"Cu(111)": {"r²SCAN+rVV10": ["doesn't stay", "doesn't stay", "doesn't stay"], "rev-vdW-DF2": ["doesn't stay", "doesn't stay", "doesn't stay"], "optB88-vdW": ["doesn't stay", "doesn't stay", "doesn't stay"]}, "HfO₂": {"r²SCAN+rVV10": ["stays", "stays", "thins or decomposes"], "rev-vdW-DF2": ["stays", "stays", "thins or decomposes"], "optB88-vdW": ["stays", "stays", "thins or decomposes"], "HSE06-D3(BJ)": ["stays", "stays", "thins or decomposes"], "ωB97M-V": ["stays", "stays", "stays"]}}, "log10_of_the_precursor's_uptake_on_Cu(111)_over_that_on_HfO₂": {"without the inhibitor": {"r²SCAN+rVV10": [-1.2, "-2.5 to -1.4", "-4.4 to -2.4"], "rev-vdW-DF2": [-7.6, -7.7, "-8.5 to -7.0"], "optB88-vdW": ["-5.4 to -4.4", -6.0, "-7.3 to -5.5"], "spread": [6.4, 6.3, 4.6]}}, "at_250_C": {"the inhibitor": "By r²SCAN+rVV10, on Cu(111) the inhibitor doesn't stay, and on HfO₂ it stays. On HfO₂ heat removes a better-held molecule of the layer in about 10^3 s (C₃H₉OSi* + H* → C₃H₁₀OSi, +2.3 eV). What that leaves can differ from the calculated gap. On HfO₂ H₂O removes a better-held molecule of the layer in about 10^-1 s (C₃H₉OSi* + H₂O → C₃H₁₀OSi + OH*, +0.5 eV). What that leaves can differ from the calculated gap. On HfO₂ one more molecule would still lower the free energy, by about 0.8 eV, so a real layer is probably denser, and may block better. The film's own surface is like HfO₂, so in this model further doses of the inhibitor would fare on the film as they do there.", "without the inhibitor": "By r²SCAN+rVV10, on Cu(111) the precursor is taken up by reacting (HfCp(OMe)₃ → Hf(OMe)₃* + C₅H₅*), at about 10^2 s⁻¹, or at about 10^3 s⁻¹ if the product of another path (HfCp(OMe)₃ → Hf(C₅H₅)(OMe)₂* + OMe*), which can fall back, is used up at once. On HfO₂ the precursor binds by 2.9 eV and stays, and is assumed to be taken up at every collision, which is an upper limit, as any barrier on its way in is left out. Its calculated uptake is at least tenfold faster on HfO₂ by all 3 methods. It's over 1 s⁻¹ on both by r²SCAN+rVV10."}}, "run_times": {"about": "Measured hours of all the calculations that this pair draws on, most of which other records share. A card is a GPU.", "programs": ["dft", "dft", "PET-MAD-S 1.6.0", "dft-python", "simple-dftd3 1.7"], "r²SCAN+rVV10": {"core_hours": 2316.23}, "rev-vdW-DF2": {"core_hours": 124.79}, "optB88-vdW": {"core_hours": 117.2}, "HSE06-D3(BJ)": {"core_hours": 128.49, "card_hours": 0.22}, "ωB97M-V": {"core_hours": 611.79, "card_hours": 0.48}, "searches, and other runs": {"core_hours": 750.02, "card_hours": 0.3}}}